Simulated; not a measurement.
{"formula": "AgIn2SbTe2", "space_group": "Cmc2_1", "property": "lattice thermal conductivity", "of": {"temperature_K": 600}, "method": {"name": "the phonons' Boltzmann equation with three-phonon, four-phonon and isotope scattering, and wave-like tunnelling between branches, on forces from r²SCAN+rVV10", "program": "The DFT code, phono3py 4.13 and FourPhonon 1.3, with our own scripts for the force constants", "known_error": "In our tests near 300 K, some in PBEsol, crystals that were too anharmonic for this method or had imaginary modes came out at 0.3 to 4 times the measured value."}, "notes": ["The crystal is taken as perfectly ordered, and any mixing of its elements on one kind of site, as in a solid solution, would usually lower the conductivity, and greatly if their masses differ widely.", "Wavevectors q are in the reciprocal axes of the conventional cell.", "The values leave out spin–orbit coupling.", "The remaining notes are on the crystal's structure and ground state.", "r²SCAN+rVV10 puts Cu's and Ag's filled d levels too high, so such a compound's gap is typically 0.6 to 1.1 eV too narrow, and can close."], "caution": "Some of these results are doubtful; see the notes after them.", "structure": {"cell": {"a": 13.727, "b": 7.895, "c": 7.571}, "sites": [["Ag", "4a", 0, 0.1789, 0], ["In", "8b", 0.154, 0.3202, 0.4859], ["Sb", "4a", 0, 0.1376, 0.3532], ["Te", "8b", 0.168, 0.3369, 0.8666]], "relaxed_in": "r²SCAN+rVV10", "starting_structure": "a calculated one from the Alexandria database"}, "values": {"conductivity_W_per_m_K": null}, "ground_state": {"method": "r²SCAN+rVV10", "program": "dft", "energy_above_hull_meV_per_atom": 85, "magnetic_order": "none"}, "notes_on_the_results": {"notes": ["The conductivity isn't settled, since in displacements as large as thermal motion's at 600 K the cubic forces are 33.8% of the harmonic ones, and we trust force constants of the lattice at rest only up to 30%. The fitted force constants give no imaginary phonon.", "Its phonons' widths are on average 9.4% of their frequencies, where we trust this perturbation theory only up to 8%. Without four-phonon scattering, whose calculated rates are unsure once they are so high, the mean width would be 5.6%. The solution itself came to 0.71 W/(m K), as a mean over directions. That and the figures below may be far off, and count as no values. In our tests, crystals that were too anharmonic mostly came out at 0.4 to 0.9 times their measured conductivities, but CuI at 4 times. The force constants were fitted to the forces in 118 randomly displaced supercells, without the long-range forces of Born charges, for which the crystal's gap in r²SCAN+rVV10 is too narrow.", "By direction, the solution came to 0.77 W/(m K) along a, 0.66 along b and 0.71 along c.", "The heat capacity is 1.20 MJ/(m³ K). In displacements as large as classical thermal motion's, the cubic forces are 34% of the harmonic ones. The strongest bonds set that figure, which says little of a loosely held atom. Over all the modes, most of which carry little heat, the phonons' widths are on average 9.4% of their frequencies, and would be 5.6% without four-phonon scattering. Four-phonon collisions make 37% of the scattering of those that carry the heat.", "Half of the heat is carried by phonons below 19 cm⁻¹, and nine tenths below 62, in a spectrum that reaches 192 and whose widest gap runs from 165 to 183. Half is carried by free paths of over 28 nm, in modes that hold 0.59% of the heat capacity. Half is carried by phonons that are faster than 1.3 km/s, and half by those that live longer than 19 ps. These medians follow whichever modes still carry the heat, so more scattering can raise them.", "By frequency, in steps of 10 cm⁻¹ from zero, the shares of the heat are 18, 36, 18, 10, 5, 3, 4 and 3%, with 4% above 80. By branch, counted from the lowest at each wavevector, the first 6 carry 31, 29, 11, 3, 3 and 2%, and the other 30 together 22%.", "These are the 8 modes with the largest shares of the heat on this mesh of 810 wavevectors, each with its number of equivalent wavevectors, its frequency, speed and lifetime, and their joint share: branch 2 at q = (0, 0, 1/9), ×2, 7 cm⁻¹, 1.3 km/s, 180 ps, 2.5%; branch 1 at q = (1/5, 1/9, 1/9), ×8, 12 cm⁻¹, 1.4 km/s, 53 ps, 2.5%; branch 2 at q = (1/5, 1/9, 1/9), ×8, 14 cm⁻¹, 1.6 km/s, 36 ps, 2.2%; branch 2 at q = (1/5, 0, 0), ×2, 7 cm⁻¹, 1.5 km/s, 110 ps, 2.1%; branch 1 at q = (1/5, 1/9, 0), ×4, 9 cm⁻¹, 1.4 km/s, 77 ps, 2.1%; branch 1 at q = (1/5, 0, 0), ×2, 7 cm⁻¹, 1.4 km/s, 140 ps, 2.1%; branch 1 at q = (1/5, 0, 1/9), ×4, 10 cm⁻¹, 1.4 km/s, 72 ps, 2.1%; branch 2 at q = (0, 1/9, 1/9), ×4, 12 cm⁻¹, 1.7 km/s, 52 ps, 2.0%. The modes nearest Γ also stand for the longer waves that the mesh misses, so their shares, and those of the lowest frequencies, depend on the mesh. The four-phonon rates are sampled at random, so the lifetime and share of a mode that is scattered mostly that way can be far off.", "It would be 62% higher without four-phonon scattering, the same with one isotope of each element, and the same by relaxation times, which treat every collision as resisting the flow. Tunnelling between modes gives 19% of it, or 0.14 W/(m K), which is left out of the shares of the heat above. Our own correction for the longest sound waves, which phono3py's mesh samples poorly, gives 11% of the conductivity. In grains of 100 nm, whose walls scatter every phonon, it is 0.55 W/(m K), or 77% as much. That includes 0.14 W/(m K) of tunnelling, which was calculated again with the walls' scattering added to the modes' widths. Of the heat in those grains, tunnelling aside, half is carried below 23 cm⁻¹ and nine tenths below 71, and the lowest three branches carry 59%. With tunnelling, the conductivity within such a grain is 0.59 W/(m K) along a, 0.51 along b and 0.54 along c. Tunnelling isn't calculated again for the mean values without four-phonon scattering and with one isotope of each element, but is held at 0.14 W/(m K).", "By the fitted force constants, the lowest optical mode at Γ is 21 cm⁻¹, moving the atoms mostly along a, with 34% of its kinetic energy on Te, 27% on In, 25% on Ag and 14% on Sb; and the lowest mode of the waves that double the cell, at q = (0, 0, 1/2), is 21 cm⁻¹, moving the atoms mostly along a, with 36% of its kinetic energy on Te, 31% on In, 21% on Ag and 13% on Sb. Under 40 cm⁻¹ the fit can be off by tens of cm⁻¹, and can hide a weak instability. A mode can be low because its atoms are heavy, so these shares needn't show which atom is held most loosely.", "At 600 K its phonons are strongly damped. Heat then also shifts their frequencies, which is left out, and can change the value by a third or more.", "A separate calculation of its harmonic spectrum, by frozen waves, found no imaginary mode at its own wavevectors."]}, "run_times": {"this_property": ["Drawing of randomly displaced supercells: 1 s on 4 vCPUs (AMD EPYC).", "r²SCAN+rVV10 single point, 122 runs: from 16 s (36 atoms, 16 k-points) to 3.4 min (60 atoms, 16 k-points) on 16 vCPUs, summing to 1.8 h.", "phono3py and FourPhonon, phonon Boltzmann transport with three-phonon scattering and randomly sampled four-phonon processes, after a fit of force constants to given forces (12 atoms, 810 three-phonon q-points): 3.5 min on 16 vCPUs (AMD EPYC).", "Together these used 29 vCPU-hours."]}}